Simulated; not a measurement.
{"formula": "PaH2Te", "space_group": "Pmmn", "property": "optical response and colour of a metal", "method": {"name": "r²SCAN", "program": "dft", "known_error": "In our tests on 21 metals, its reflectance near 633 nm missed the measured one by 4 percentage points in the median, but by 19 to 28 in copper, TiN and AuAl₂, and in an earlier test by 38 in VN."}, "notes": ["The spectrum is that of independent particles, without local fields or spin–orbit coupling. The free electrons' damping isn't calculated, but taken as 0.1 eV. The transitions between bands are smeared by 0.1 eV, and their lifetimes, which would smooth peaks and dips, are left out.", "A reflectance is a flat surface's at normal incidence, and the colour is that of its mirror reflection in daylight. They and ε are means over polarisations. The film is free-standing and has that mean ε, and the sunlight is AM1.5G. The sphere is far smaller than the wavelength, and a value for a range is a mean over photon energy.", "These are the figures of the magnetic order that is given, and can change much with that order. The plasma energy and colour can be far off if the moments are false. Correlation, which makes the electrons of a narrow f band heavier, is left out, so the real plasma energies are probably lower. r²SCAN misplaces the f levels of Pa, so the transitions from or to them are unreliable.", "The remaining notes are on the crystal's structure and ground state.", "Few compounds of Pa have been made, so a missing competing phase is likelier than usual.", "A partly filled 5f shell has several states in r²SCAN, and a calculation can end in one that is up to 0.1 eV per atom above the lowest, with another gap and another ranking of the magnetic orders. In our tests, r²SCAN's volumes for metals with moments on uranium, plutonium or americium ran from 6% too small to 15% too large.", "The ground state's moments on protactinium are the spins alone, without the orbital moments that spin–orbit coupling brings. The real moments on protactinium, and their order, may be quite different, and in many such metals they vanish.", "DFT can miss strong correlation in the 5f bands of protactinium, so the real states at the Fermi level may be quite different.", "r²SCAN can give a metal moments that are too large, or that the real one lacks, and can choose the wrong order."], "caution": "Some of these results are doubtful; see the notes after them.", "values": {"unscreened_plasma_energy_of_free_electrons_eV": null, "polarisation_of_plasmon_and_onset": "none, as they are those of the mean ε", "lowest_plasmon_eV": null, "interband_onset_eV": null, "reflectance_percent": {"450 nm": 44, "550 nm": 40, "633 nm": 37, "650 nm": 36}, "permittivity_at_633_nm": {"ε1": 16, "ε2": 3.8}, "interband_ε2": {"0.5 eV": 10, "0.75 eV": 7.6, "1 eV": 5.4, "1.25 eV": 3.0, "1.5 eV": 2.7, "2 eV": 4.1, "3 eV": 16, "5 eV": 12}, "colour_CIELAB": {"L*": 69, "a*": -1, "b*": -5, "C*": 5}, "sunlight_absorbed_by_an_opaque_piece_percent": 63, "daylight_through_a_10_nm_film_percent": 38, "width_of_hyperbolic_range_eV": 0.0, "absorption_of_a_small_sphere_in_water_um2_per_um3": {"400 to 700 nm": 5.2, "700 to 1350 nm": 2.0}, "mean_interband_ε2_from_800_to_2500_nm": 5.5}, "structure": {"origin_choice": 2, "cell": {"a": 3.893, "b": 6.058, "c": 5.287}, "sites": [["Pa", "2a", 0.25, 0.25, 0.1214], ["H", "4e", 0.25, 0.5589, 0.8965], ["Te", "2b", 0.25, 0.75, 0.3782]], "relaxed_in": "r²SCAN", "starting_structure": "a guess, made by putting other elements into another crystal's structure, and relaxing or resizing it with learned potentials"}, "ground_state": {"method": "r²SCAN", "program": "dft", "energy_above_hull_meV_per_atom": 0, "magnetic_order": "ferromagnetic", "kind_of_order_is_decided_in_this_method": false}, "notes_on_the_results": {"notes": ["In this method it is a semimetal, whose few free carriers depend on how the Fermi level is smeared. Their plasma energy comes out about 0.5 eV (0.6 along a, 0.5 along b and 0.2 along c), which is too rough to count as a value, and the plasmon gets none either.", "Up to 8 eV, the mean ε₂ of the transitions between bands has a local peak of 16 at 3.0 eV. It is already over 1 at 0.3 eV, the lowest energy that is looked at, so no onset is given.", "At 633 nm, depending on the polarisation, it reflects 34% along a, 35% along b and 41% along c, a contrast of 7 points.", "Between 0.5 and 5 eV, a small sphere of it in water absorbs with its most prominent peak at 1.03 eV, where its cross-section for each volume is 2.7 μm² per μm³ and ε is 8.4 + 6.4i for the polarisation that absorbs most. By 5 eV that cross-section has risen further, to 37. The sphere's plasmon needs ε₁ near −3.5 and a small ε₂.", "From 4.52 eV to 5.81 eV, ε₁ is negative for one polarisation and positive for another, and that is the widest of several such stretches. But to count as hyperbolic it has to be larger in size than ε₂ in both, and no such range is 0.05 eV wide. Within that stretch it comes nearest at 5.14 eV, where ε is −0.16 + 11i along a, 3.1 + 11i along b and −3.7 + 13i along c.", "The remaining notes are on the crystal's structure and ground state.", "The magnetic order is undecided, since the lowest states are too close to rank with confidence.", "The ground state's bands, in r²SCAN, touch or overlap only slightly, and that functional can close a real gap.", "Spin–orbit coupling takes the ground state's density of states at the Fermi level from 0.09 to 0.13 per eV per atom."]}, "run_times": {"this_property": ["r²SCAN single point with independent-particle optics (8 atoms, 704 k-points, 63 empty bands, k·p interpolation between the k-points, spin-polarised): 16 min on 16 vCPUs (Intel Xeon)."]}}